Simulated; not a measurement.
{"formula": "Sr3Mg2Au3Sn", "space_group": "Amm2", "property": "Bader charges", "method": {"name": "r²SCAN, with Bader's analysis of the density", "program": "our DFT code", "known_error": "In our tests on over 100 crystals, our DFT code's and VASP's mean charges of an element differed by 0.01 e in the median, and by about 0.3 e at most, in perchlorates, where our DFT code's match a calculation with all the electrons."}, "notes": ["Sites are numbered by element in the order of the structure's list, and are given only where an element's atoms differ by 0.05 e or more.", "A Bader charge is not an oxidation state: in a salt it's usually smaller, and in an alloy it also counts how the atoms share the space.", "Our own script averages the atoms' charges, and gives any maximum of the density on a bond between two like atoms of a non-metal or metalloid to those atoms.", "Electrons between the atoms, as in an electride, count as an atom's unless the density has a maximum there.", "The values leave out spin–orbit coupling."], "values": {"mean_charges_e": {"Sr": 1.35, "Mg": 1.32, "Au": -1.97, "Sn": -0.78}, "charges_of_unlike_sites_e": {"Au1": -2.28, "Au2": -1.82}, "mean_basin_volumes_Å3": {"Sr": 19.9, "Mg": 10.0, "Au": 41.1, "Sn": 34.4}}, "structure": {"cell": {"a": 4.386, "b": 13.622, "c": 7.953}, "sites": [["Sr", "2a", 0, 0, 0], ["Sr", "4d", 0, 0.1993, 0.3587], ["Mg", "4e", 0.5, 0.1181, 0.6881], ["Au", "2a", 0, 0, 0.5945], ["Au", "4e", 0.5, 0.1762, 0.0579], ["Sn", "2b", 0.5, 0, 0.3448]], "relaxed_in": "r²SCAN", "starting_structure": "a calculated one, made by putting other elements into a structure from the Materials Project or the Crystallography Open Database and relaxing it with the learned potential PET-OMat"}, "ground_state": {"method": "r²SCAN", "program": "our DFT code", "energy_above_hull_meV_per_atom": 49, "magnetic_order": "none"}, "run_times": {"this_property": ["Our DFT code, r²SCAN single point with Bader charges (9 atoms, 384 k-points): 52 s on 4 vCPUs (AMD EPYC)."]}}